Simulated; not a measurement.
{"formula": "BaNi4As2", "space_group": "Cmmm", "property": "optical response and colour of a metal", "method": {"name": "r²SCAN", "program": "dft", "known_error": "In our tests on 21 metals, its reflectance near 633 nm missed the measured one by 4 percentage points in the median, but by 19 to 28 in copper, TiN and AuAl₂, and in an earlier test by 38 in VN."}, "notes": ["The spectrum is that of independent particles, without local fields or spin–orbit coupling. The free electrons' damping isn't calculated, but taken as 0.1 eV. The transitions between bands are smeared by 0.1 eV, and their lifetimes, which would smooth peaks and dips, are left out.", "A reflectance is a flat surface's at normal incidence, and the colour is that of its mirror reflection in daylight. They and ε are means over polarisations. The film is free-standing and has that mean ε, and the sunlight is AM1.5G. The sphere is far smaller than the wavelength, and a value for a range is a mean over photon energy.", "These are the figures of the magnetic order that is given, and can change much with that order. The plasma energy and colour can be far off if the moments are false.", "The lowest plasmon is taken as the first energy at which ε₁ rises through zero with an ε₂ under 2, or under 5 if that zero is sharp. The strongest peak of energy loss can lie far higher. Over 8 eV ε₁ often grazes zero, so the plasmon can be many eV wide, and another zero could have counted. Its energy hasn't been tested against measurement."], "caution": "The crystal's structure or ground state is in some doubt; see the notes after the results.", "values": {"unscreened_plasma_energy_of_free_electrons_eV": 2.96, "least_unscreened_plasma_energy_over_polarisations_eV": 2.18, "polarisation_of_plasmon_and_onset": "along a", "lowest_plasmon_eV": 11.69, "interband_onset_eV": null, "reflectance_percent": {"450 nm": 47, "550 nm": 54, "633 nm": 55, "650 nm": 55}, "permittivity_at_633_nm": {"ε1": -3.5, "ε2": 16}, "interband_ε2": {"0.5 eV": 45, "0.75 eV": 39, "1 eV": 34, "1.25 eV": 25, "1.5 eV": 23, "2 eV": 16, "3 eV": 7.5, "5 eV": 6.6}, "plasmonic_quality_−ε1/ε2_at_633_nm": 0.22, "colour_CIELAB": {"L*": 78, "a*": -2, "b*": 6, "C*": 7}, "sunlight_absorbed_by_an_opaque_piece_percent": 44, "daylight_through_a_10_nm_film_percent": 31, "width_of_hyperbolic_range_eV": 0.0, "absorption_of_a_small_sphere_in_water_um2_per_um3": {"400 to 700 nm": 24, "700 to 1350 nm": 5.7}, "mean_interband_ε2_from_800_to_2500_nm": 33}, "structure": {"cell": {"a": 3.881, "b": 15.963, "c": 3.864}, "sites": [["Ba", "2a", 0, 0, 0], ["Ni", "4i", 0, 0.2988, 0], ["Ni", "4j", 0, 0.2008, 0.5], ["As", "4j", 0, 0.3768, 0.5]], "relaxed_in": "r²SCAN", "starting_structure": "a calculated one from the Alexandria database"}, "ground_state": {"method": "r²SCAN", "program": "dft", "energy_above_hull_meV_per_atom": 67, "magnetic_order": "antiferromagnetic", "kind_of_order_is_decided_in_this_method": false}, "notes_on_the_results": {"notes": ["The free electrons' plasma energy is 2.96 eV (3.8 along a, 2.2 along b and 2.7 along c). The plasmon is given for light polarised along a, where the crystal conducts best. That polarisation's ε₁ first rises through zero at 3.67 eV, but with an ε₂ of 4.0 that is too damped to count as a plasmon. With such a loss a zero counts only if its width is under a fifth of its energy, and this one's width is 1.37 eV. The lowest zero that is sharp, or has little loss, is the plasmon at 11.69 eV.", "Up to 8 eV, the mean ε₂ of the transitions between bands has a local peak of 7.0 at 4.8 eV. For light polarised along a, the ε₂ of the transitions between bands is already over 1 at 0.3 eV, the lowest energy that is looked at, so no onset is given. A clear window, in which it stays under 1 just above the plasmon, is looked for only where the plasmon lies under 5 eV.", "At 633 nm, by axis, ε is −5.3 + 16i along a, 0.55 + 14i along b and −5.9 + 19i along c. Depending on the polarisation, it reflects 57% along a, 47% along b and 60% along c, a contrast of 13 points.", "Between 0.5 and 5 eV, a small sphere of it in water absorbs with its most prominent peak at 3.44 eV, where its cross-section for each volume is 55 μm² per μm³ and ε is −1.6 + 4.6i for the polarisation that absorbs most. The sphere's plasmon needs ε₁ near −3.5 and a small ε₂.", "From 0.44 eV to 1.81 eV, ε₁ is negative for one polarisation and positive for another, and that is the widest of several such stretches. But to count as hyperbolic it has to be larger in size than ε₂ in both, and no such range is 0.05 eV wide. Within that stretch it comes nearest at 0.80 eV, where ε is −19 + 41i along a, 13 + 27i along b and 2.3 + 48i along c.", "The remaining notes are on the crystal's structure and ground state.", "Another structure of this formula, one from Alexandria in space group R-3m, lies 9 meV per atom below the crystal.", "The magnetic order is undecided, since the lowest states are too close to rank with confidence. DFT often gives a metal weak moments that the real one lacks, so this one's may not be real."]}, "run_times": {"this_property": ["r²SCAN single point with independent-particle optics (7 atoms, 800 k-points, 119 bands, k·p interpolation between the k-points, spin-polarised): 2.6 min on 16 vCPUs (Intel Xeon)."]}}